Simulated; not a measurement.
{"formula": "ScZrZn17", "space_group": "R3m", "property": "electric field gradients and quadrupole couplings", "method": {"name": "r²SCAN", "program": "dft", "known_error": "In our tests on 74 crystals, 83 quadrupole couplings of various elements lay typically 10% from the measured ones, and within 25% four times in five, though small ones can be far off."}, "notes": ["The gradients are for atoms at rest. Vzz is the tensor's principal value of largest size. A coupling is the size of eQVzz/h, for the isotope's tabulated quadrupole moment Q (Stone, IAEA, INDC(NDS)-0833, 2021). A site's number counts its element's sites in the structure's order."], "caution": "Some of these results are doubtful; see the notes after them.", "structure": {"cell": {"a": 8.715, "c": 12.811}, "sites": [["Sc", "3a", 0, 0, -0.0009], ["Zr", "3a", 0, 0, 0.3336], ["Zn", "3a", 0, 0, 0.5644], ["Zn", "3a", 0, 0, 0.7657], ["Zn", "9b", 0.1625, 0.8375, 0.1508], ["Zn", "9b", 0.1674, 0.8326, 0.4991], ["Zn", "9b", 0.1735, 0.8265, 0.8471], ["Zn", "18c", 0.0005, 0.3021, 0.6659]], "relaxed_in": "r²SCAN", "starting_structure": "a calculated one from the Alexandria database"}, "values": {"sites": {"Sc": {"Vzz_1e21_V_per_m2": 0.32, "asymmetry": 0.0, "Vzz_axis": "along c (towards a neighbouring Zn)", "isotope": "45Sc", "quadrupole_coupling_size_MHz": 1.71, "highest_NQR_line_MHz": 0.366}, "Zr": {"Vzz_1e21_V_per_m2": 0.56, "asymmetry": 0.0, "isotope": "91Zr", "quadrupole_coupling_size_MHz": 2.39, "highest_NQR_line_MHz": 0.716}, "Zn1": {"Vzz_1e21_V_per_m2": -3.39, "asymmetry": 0.0, "isotope": "67Zn", "quadrupole_coupling_size_MHz": 10.0, "highest_NQR_line_MHz": 3.0}, "Zn2": {"Vzz_1e21_V_per_m2": -2.4, "asymmetry": 0.0, "isotope": "67Zn", "quadrupole_coupling_size_MHz": 7.07, "highest_NQR_line_MHz": 2.12}, "Zn3": {"Vzz_1e21_V_per_m2": 1.99, "asymmetry": 0.34, "isotope": "67Zn", "quadrupole_coupling_size_MHz": 5.86, "highest_NQR_line_MHz": 1.72}, "Zn4": {"Vzz_1e21_V_per_m2": 0.83, "asymmetry": 0.92, "isotope": "67Zn", "quadrupole_coupling_size_MHz": 2.46, "highest_NQR_line_MHz": 0.658}, "Zn5": {"Vzz_1e21_V_per_m2": 1.32, "asymmetry": 0.99, "isotope": "67Zn", "quadrupole_coupling_size_MHz": 3.9, "highest_NQR_line_MHz": 1.03}, "Zn6": {"Vzz_1e21_V_per_m2": -3.02, "asymmetry": 0.9, "isotope": "67Zn", "quadrupole_coupling_size_MHz": 8.92, "highest_NQR_line_MHz": 2.4}}}, "ground_state": {"method": "r²SCAN", "program": "dft", "energy_above_hull_meV_per_atom": 0, "magnetic_order": "none"}, "notes_on_the_results": {"notes": ["At Zr, Zn1, Zn2, Zn3, Zn4, Zn5 and Zn6, a coarser mesh of k-points may change the gradient by up to a quarter, or by 0.04 × 10²¹ V/m² where it is small.", "Where the asymmetry is near 1, Vzz's sign and axis say little."]}, "run_times": {"this_property": ["r²SCAN single point with electric field gradients, 2 runs (19 atoms): 38 s (400 k-points) and 53 s (864 k-points) on 16 vCPUs (Intel Xeon)."]}}